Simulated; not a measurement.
{"formula": "Cu3TaTe2Se2", "space_group": "Cmm2", "property": "piezoelectric response", "method": {"name": "r²SCAN+rVV10, from the Berry phases and stresses of strained cells, the Born charges and the vibrations at Γ, at 0 K, with the response to a field in r²SCAN", "program": "dft", "known_error": "In our tests of r²SCAN on three crystals like wurtzite, d₃₃ was 2 to 20% from the measured one, and a soft crystal's coefficients, or those whose electrons' and atoms' parts largely cancel, can be much further off."}, "notes": ["The coefficients are the independent ones of one domain, in Voigt's notation, with x along a and y in the plane of a and b. e is for a held strain, and d for a free crystal. Both change sign in the inverted crystal.", "The values leave out spin–orbit coupling.", "The remaining notes are on the crystal's structure and ground state.", "r²SCAN+rVV10 puts Cu's and Ag's filled d levels too high, so such a compound's gap is typically 0.6 to 1.1 eV too narrow, and can close."], "caution": "Some of these results are doubtful; see the notes after them.", "structure": {"cell": {"a": 8.081, "b": 8.254, "c": 5.738}, "sites": [["Cu", "2a", 0, 0, 0], ["Cu", "4c", 0.25, 0.25, 0.4886], ["Ta", "2a", 0, 0, 0.495], ["Te", "4d", 0.2685, 0, 0.7599], ["Se", "4e", 0, 0.2414, 0.2489]], "relaxed_in": "r²SCAN+rVV10", "starting_structure": "a calculated one from the Materials Project"}, "values": {"largest_longitudinal_e_C_per_m2": 0.17, "largest_longitudinal_d_pC_per_N": 3.2, "largest_shear_d_pC_per_N": 5.6, "size_of_hydrostatic_d_pC_per_N": 1.8, "largest_longitudinal_g_mV_m_per_N": 44.9, "largest_thickness_coupling_k2_percent": 0.6, "largest_shear_thickness_coupling_k2_percent": 1.0, "largest_clamped_film_e31f_C_per_m2": 0.16, "largest_harvesting_figure_GPa": 0.37, "e_C_per_m2": {"e15": 0.1, "e24": -0.13, "e31": 0.01, "e32": -0.17, "e33": -0.02}, "d_pC_per_N": {"d15": 4.5, "d24": -5.6, "d31": 0.8, "d32": -2.8, "d33": 0.2}, "elastic_constants_GPa": {"C11": 88.5, "C12": 23.2, "C13": 22.3, "C22": 68.5, "C23": 20.1, "C33": 76.0, "C44": 23.6, "C55": 22.0, "C66": 27.6}}, "ground_state": {"method": "r²SCAN+rVV10", "program": "dft", "energy_above_hull_meV_per_atom": 2, "magnetic_order": "none"}, "notes_on_the_results": {"notes": ["The longitudinal e is largest in size along (x, y, z) = (0.00, 0.80, 0.59), at −0.17 C/m². Of that, +0.09 comes from the electrons with the atoms held, and −0.26 from the atoms' shifts, to which the vibration at 275 cm⁻¹ (60% Se and 33% Ta, by kinetic energy) gives −0.13.", "A plate's most nearly longitudinal thickness vibration has a coupling k² of up to 0.6%, with the plate's normal along (x, y, z) = (0.00, 0.81, 0.58). Along it, the static permittivity with the cell held is 7.9, and the stiffness against stretching is 69 GPa. A shear thickness vibration's k² is up to 1.0%, with the normal along b. Its motion is along (x, y, z) = (0.00, 0.00, 1.00), with an e of 0.13 C/m² in size and a stiffness at zero field of 23.6 GPa. The static permittivity along that normal is 8.0.", "In a film that its substrate holds in the plane, the transverse coefficient e₃₁,f, which is the charge on its faces for a stretch in the plane, is up to 0.16 C/m² in size, with the film's normal along c. With that normal, e₃₁,f is −0.16 C/m² for a stretch along (x, y, z) = (0.00, 1.00, 0.00), against +0.02 for one across that. Of the −0.16, +0.05 comes from the electrons with the atoms held, and −0.21 from the atoms' shifts, to which the vibration at 266 cm⁻¹ (62% Se and 28% Ta, by kinetic energy) gives −0.23. The harvesting figure e₃₁,f²/ε is up to 0.37 GPa, with the normal along c, where the film's relative permittivity is 7.9.", "In size, the largest longitudinal d is 3.2 pC/N, along (x, y, z) = (0.00, 0.82, 0.57). The largest voltage coefficient g of a plate with electrodes on its faces, which is d over the free crystal's permittivity, both along its normal, is 44.9 mV m/N, along (x, y, z) = (0.00, 0.82, 0.57). The largest shear coefficient of any cut is 5.6 pC/N in size, with the field along b, and the shear in a plane that contains the field. The hydrostatic coefficient, which is the polarisation that an equal pressure on all sides gives, is 1.8 pC/N in size. For a field along the polar axis, in whichever sense gives the larger result, the least of the three principal strain coefficients is −0.8 pC/N. That is no further from zero than its error of 0.8 pC/N, so its sign isn't settled."]}, "run_times": {"this_property": ["r²SCAN+rVV10 finite-difference Γ-point phonons with their ground state (8 atoms, 96 k-points): 97 s on 16 vCPUs (Intel Xeon).", "r²SCAN DFPT permittivity and Born charges with their ground state (8 atoms, 96 k-points, further k-points of its own for the field's response): 26 s on 16 vCPUs (AMD EPYC).", "r²SCAN+rVV10 single point with Berry-phase polarisation, 7 runs (8 atoms, 6×6×6 k-mesh): 33 to 47 s each on 4 vCPUs (Intel Xeon), summing to 4.8 min.", "Together these used 52 vCPU-minutes."]}}